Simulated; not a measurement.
{"formula": "LiGa(CO3)2", "space_group": "R-3", "property": "spin–orbit splittings at the band edges", "method": {"name": "r²SCAN with spin–orbit coupling", "program": "dft", "known_error": "In our tests on 11 semiconductors with no atom heavier than tellurium, r²SCAN's split-off energies were typically 5% under the measured ones (in Carrier and Wei, arXiv:cond-mat/0403409), while its gaps are usually too narrow, and its spin splittings have had only one test against measurement (Sakano et al., arXiv:1205.3005)."}, "notes": ["The bands, and so the gap, were made self-consistent with spin–orbit coupling, with no atom moved.", "The crystal has an inversion, which with time reversal keeps every level twofold, so no band's spins are split.", "Coordinates of k are in the reciprocal axes of the conventional cell.", "The remaining notes are on the crystal's structure and ground state.", "The gap in r²SCAN is typically 20 to 30% too narrow, by our tests."], "values": {"r²SCAN_gap_without_the_coupling_eV": 4.57, "r²SCAN_gap_with_the_coupling_eV": 4.57, "valence_top_at": "near k = (0.19, 0.4, 0.85)", "conduction_bottom_at": "zone-boundary point k = (0, 0, 1.5)", "valence_spin_splitting_meV": 0, "valence_spin_splitting_coefficient_α_eV_Å": 0, "conduction_spin_splitting_meV": 0, "conduction_spin_splitting_coefficient_α_eV_Å": 0}, "structure": {"cell": {"a": 4.577, "c": 14.829}, "sites": [["Li", "3a", 0, 0, 0], ["Ga", "3b", 0, 0, 0.5], ["C", "6c", 0, 0, 0.2435], ["O", "18f", 0.0166, 0.2884, 0.2445]], "relaxed_in": "r²SCAN", "starting_structure": "a calculated one, made by putting other elements into a structure from the Materials Project or the Crystallography Open Database and relaxing it with the learned potential PET-OMat"}, "ground_state": {"method": "r²SCAN", "program": "dft", "energy_above_hull_meV_per_atom": 0, "magnetic_order": "none"}, "notes_on_the_results": {"notes": ["Without the coupling, neither edge is a threefold level that lies clear of the other bands, so no split-off energy is given."]}, "run_times": {"this_property": ["r²SCAN+SOC single point with band energies (10 atoms, 100 k-points, with a search for the band edges over many further k-points): 8 s on 16 vCPUs (Intel Xeon)."]}}